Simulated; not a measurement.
{"formula": "Ta2SiTe4", "space_group": "P2_1/c", "property": "refractive index and optical absorption", "method": {"name": "r²SCAN+rVV10 by independent particles, moved to HSE06's gap, without excitons, local fields, phonons or spin–orbit coupling", "program": "dft", "known_error": "In our tests on 54 crystals with direct gaps over 1.2 eV, it missed the refractive index measured below the gap by 3% on average, while Abbe numbers were about a quarter too high, and absorption near the edge was often only half the measured."}, "notes": ["Local fields would lower the index and the absorption most for light polarised perpendicular to its layers. In our tests on four layered semiconductors, that index less the one within the layers was 0.2 to 0.6 too high, so a large birefringence may be half the real one, and a small one many times too small or of the wrong sign. If p, d or f levels of Te form a band edge, spin–orbit coupling mixes them, which can brighten a weak or forbidden transition, though not one that parity forbids.", "Coordinates of k are in the reciprocal axes of the conventional cell."], "caution": "The crystal's structure or ground state is in some doubt; see the notes after the results.", "values": {"refractive_index_at_long_wavelengths": 4.08, "electronic_permittivity": 16.6, "refractive_index_at_589_nm": 4.26, "refractive_index_at_589_nm_by_polarisation": {"nearly perpendicular to the ab plane": 3.73, "at 5° from a": 4.61, "along b": 4.47}, "birefringence_at_long_wavelengths": 1.037, "birefringence_at_589_nm": 0.882, "abbe_number": null, "onset_of_direct_absorption_at_1_per_μm_eV": 0.64, "onset_above_band_gap_eV": 0.35, "onset_of_direct_absorption_at_10_per_μm_eV": 0.74, "direct_absorption_at_589_nm_per_μm": 26, "efficiency_of_an_ideal_solar_cell_0.5_μm_thick_by_direct_absorption_percent": 3.9}, "structure": {"cell": {"a": 6.342, "b": 7.87, "c": 15.09, "beta": 106.91}, "sites": [["Ta", "4e", 0.1463, 0.036, 0.2498], ["Ta", "4e", 0.3539, 0.7133, 0.2501], ["Si", "4e", 0.25, 0.1254, 0.7503], ["Te", "4e", 0.0644, 0.2364, 0.8808], ["Te", "4e", 0.116, 0.7347, 0.8806], ["Te", "4e", 0.3841, 0.5156, 0.6191], ["Te", "4e", 0.4349, 0.0152, 0.6195]], "relaxed_in": "r²SCAN+rVV10", "starting_structure": "a guess, made by putting other elements into another crystal's structure, and relaxing or resizing it with learned potentials"}, "ground_state": {"method": "r²SCAN+rVV10", "program": "dft", "energy_above_hull_meV_per_atom": 0, "magnetic_order": "none"}, "notes_on_the_results": {"notes": ["Every transition is moved up by 0.15 eV, which makes the least direct gap 0.53 eV, as in HSE06. The band gap in HSE06 is 0.29 eV, and without phonons nothing is absorbed between the two.", "The transition across r²SCAN+rVV10's least direct gap, at a point near k = (0, 0.18, 0), is forbidden or nearly so: its Kane energy 2|p|²/m is under 0.01 eV. The first transition at that point whose mean Kane energy is 1 eV or more lies 1.35 eV higher.", "The polarisations' onsets lie close together: their spread, from where one reaches 1 per μm to where all do, is 0.06 eV.", "Up to 8 eV, the mean ε₂, smoothed by 0.1 eV, has peaks of 7.1 at 0.8 eV, 5.7 at 1.3 eV and 15 at 4.1 eV.", "Light of 589 nm lies above the direct gap, so the index there is the real part of a complex one, which we haven't tested and which can change fast with the wavelength. The mean index doesn't rise from 656 nm to 486, where it is 4.33 and 3.99, so it has no Abbe number.", "Sunlight (AM1.5G) offers 69.0 mA/cm² above the band gap of 0.29 eV, of which a film 500 nm thick on a mirror, with no reflection at its front, absorbs 61.7 by direct transitions. With only the radiative loss of a perfect absorber with that gap, a film's efficiency would be 3.9%.", "Spin–orbit coupling, which is left out, narrows the band gap by 0.07 eV, but hardly changes the least direct one.", "The onsets share the error of HSE06's gap. In our tests on 27 semiconductors to which it gave under 1 eV, HSE06 missed the measured gap by 0.2 eV on average.", "The remaining notes are on the crystal's structure and ground state.", "The ground state's band edges weren't searched for again with spin–orbit coupling, so its gap with that may be too wide.", "In r²SCAN+rVV10, a gap as narrow as this crystal's is often half the real one, or less."]}, "run_times": {"this_property": ["HSE06 single point with band energies, 3 runs (28 atoms, 16 k-points): from 35 s (bands at 5 k-points) to 67 s (bands at 9 k-points) on 32 vCPUs (AMD EPYC), summing to 2.7 min.", "HSE06 single point (28 atoms, 16 k-points): 35 s on 32 vCPUs (AMD EPYC).", "r²SCAN+rVV10 single point with independent-particle optics (28 atoms, 48 k-points, 24-point k-mesh for the optics, 358 bands, k·p interpolation between the k-points): 97 s on 16 vCPUs (AMD EPYC).", "r²SCAN+rVV10 single point with independent-particle optics (28 atoms, 48 k-points, 1 k-point for the optics, 75 empty bands): 54 s on 16 vCPUs (AMD EPYC).", "Together these used 2.4 vCPU-hours."]}}